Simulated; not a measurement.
{"formula": "CaGa2Al2", "space_group": "I4/mmm", "property": "phonon spectrum", "method": {"name": "harmonic phonons by finite displacements in r²SCAN", "program": "The DFT code for the forces and phonopy 4.13 for the interpolation, with our own scripts for the force constants and sums", "known_error": "In our tests on crystals that r²SCAN makes metals without moments, the entropy at 298 K was typically 2% from the measured one and at worst 13% too low (13 crystals), the highest optical frequency at Γ, without any longitudinal shift, typically 4% and at worst 14% (14), and the zone's boundary wasn't tested."}, "notes": ["The force constants are from frozen waves at 10 distinct wavevectors, on a superlattice that is at least 11 Å across.", "The electrons are smeared by 0.15 eV, which weakens any anomaly that comes from the Fermi surface.", "The sums over the modes are given whether or not the crystal survives to each temperature, and leave out anharmonicity, thermal expansion and the electrons' part.", "The k-points can move a metal's low modes far: in our tests a denser mesh raised one by half in one metal, and made a large imaginary one real in another.", "An instability that the Fermi surface causes between the calculated wavevectors could be missed, as could a weak one to a uniform strain.", "The Debye temperature is that of a Debye spectrum with the same mean frequency, and can lie far from the usual one, which rests on the sound waves.", "The dispersion's lines are in the reciprocal axes of the conventional cell, and run from Γ up to the wave that doubles the primitive cell. A point with * is interpolated, which is least sure for the lowest branches, and can make a real mode imaginary.", "Wavevectors q are in the reciprocal axes of the conventional cell."], "values": {"has_imaginary_modes": false, "highest_frequency_cm-1": 300, "optical_frequencies_at_gamma_cm-1": [48, 48, 139, 153, 153, 237, 237, 238, 244, 294, 294, 300], "frequencies_at_zone_boundary_cm-1": {"q = (0, 0, 1)": [58, 58, 78, 78, 137, 146, 146, 159, 169, 236, 236, 236, 294, 294, 295], "q = (1/2, 0, 1/2)": [83, 87, 87, 123, 135, 141, 143, 156, 210, 246, 249, 265, 265, 278, 290], "q = (1/2, 1/2, 0)": [91, 101, 124, 125, 136, 152, 152, 178, 198, 216, 217, 261, 269, 288, 298]}, "dispersion_cm-1": {"(ζ, 0, 0)": {"ζ = 0": [0, 0, 0, 48, 48, 139, 153, 153, 237, 237, 238, 244, 294, 294, 300], "ζ = 1/4*": [51, 64, 79, 97, 111, 134, 149, 151, 214, 242, 247, 268, 278, 285, 293], "ζ = 1/2": [84, 87, 102, 120, 130, 140, 146, 154, 205, 248, 248, 265, 266, 281, 289], "ζ = 3/4*": [80, 85, 94, 97, 142, 148, 150, 152, 184, 227, 246, 261, 275, 285, 298], "ζ = 1": [58, 58, 78, 78, 137, 146, 146, 159, 169, 236, 236, 236, 294, 294, 295]}, "(ζ, ζ, 0)": {"ζ = 0": [0, 0, 0, 48, 48, 139, 153, 153, 237, 237, 238, 244, 294, 294, 300], "ζ = 1/8*": [42, 45, 71, 79, 85, 137, 150, 154, 223, 231, 253, 256, 286, 288, 296], "ζ = 1/4": [73, 83, 112, 119, 128, 132, 150, 154, 215, 222, 263, 264, 273, 275, 292], "ζ = 3/8*": [88, 100, 122, 126, 134, 147, 152, 169, 207, 215, 234, 263, 268, 289, 291], "ζ = 1/2": [91, 101, 124, 125, 136, 152, 152, 178, 198, 216, 217, 261, 269, 288, 298]}, "(0, 0, ζ)": {"ζ = 0": [0, 0, 0, 48, 48, 139, 153, 153, 237, 237, 238, 244, 294, 294, 300], "ζ = 1/4*": [21, 21, 43, 57, 57, 141, 153, 153, 236, 237, 237, 238, 294, 294, 300], "ζ = 1/2": [40, 40, 70, 70, 83, 145, 151, 151, 216, 236, 237, 237, 293, 293, 299], "ζ = 3/4*": [53, 53, 77, 77, 119, 148, 148, 150, 191, 236, 237, 237, 293, 293, 297], "ζ = 1": [58, 58, 78, 78, 137, 146, 146, 159, 169, 236, 236, 236, 294, 294, 295]}}, "density_of_states": {"bin_width_cm-1": 20, "percent_of_modes": [0, 0, 1, 4, 11, 7, 12, 16, 2, 2, 6, 6, 7, 14, 12, 0]}, "mean_frequency_cm-1": 183, "mean_frequency_by_element_cm-1": {"Ca": 143, "Ga": 151, "Al": 236}, "debye_temperature_of_the_mean_frequency_K": 351, "widest_gap_cm-1": 0, "zero_point_energy_meV_per_atom": 34.1, "vibrational_free_energy_meV_per_atom": {"50 K": 34, "100 K": 31, "200 K": 14, "298 K": -14, "600 K": -141, "1000 K": -369}, "vibrational_entropy_J_per_K_mol_atoms": {"50 K": 2.6, "100 K": 9.7, "200 K": 22.4, "298 K": 31.3, "600 K": 48.1, "1000 K": 60.7}, "isochoric_heat_capacity_J_per_K_mol_atoms": {"50 K": 6.1, "100 K": 14.6, "200 K": 21.3, "298 K": 23.2, "600 K": 24.5, "1000 K": 24.8}, "isochoric_specific_heat_at_298_K_J_per_g_K": 0.496, "mean_on_site_force_constant_N_per_m": {"Ca": 50, "Ga": 114, "Al": 94}, "rms_displacement_along_one_axis_at_298_K_Å": {"Ca": 0.106, "Ga": 0.094, "Al": 0.096}, "rms_displacement_along_one_axis_at_0_K_Å": {"Ca": 0.056, "Ga": 0.045, "Al": 0.055}, "rms_displacement_by_axis_at_298_K_Å": {"Ca": {"c": 0.11, "perpendicular to c": 0.104}, "Ga": {"c": 0.082, "perpendicular to c": 0.1}, "Al": {"c": 0.093, "perpendicular to c": 0.098}}}, "structure": {"cell": {"a": 4.238, "c": 10.969}, "sites": [["Ca", "2a", 0, 0, 0], ["Ga", "4e", 0, 0, 0.3874], ["Al", "4d", 0, 0.5, 0.25]], "relaxed_in": "r²SCAN", "starting_structure": "a measured one from the Crystallography Open Database"}, "ground_state": {"method": "r²SCAN", "program": "dft", "energy_above_hull_meV_per_atom": 0, "magnetic_order": "none"}, "notes_on_the_results": {"notes": ["The zone's boundary is listed only where a wave doubles the cell. The softest mode there has 75% of its kinetic energy on Ga, 15% on Ca and 11% on Al, and moves the atoms mostly perpendicular to c. Ga moves furthest.", "The spectrum has no gap wider than 6 cm⁻¹."]}, "run_times": {"this_property": ["r²SCAN single point (5 atoms, 1,152 k-points): 10 s on 4 vCPUs (AMD EPYC).", "r²SCAN single point, 35 runs: from 12 s (5 atoms, 1,152 k-points) to 99 s (20 atoms, 288 k-points) on 16 vCPUs, summing to 24 min.", "phonopy, phonon spectrum and thermal properties from given force constants (5 atoms): 2 s on 4 vCPUs (AMD EPYC).", "phonopy, phonon density of states from given force constants (5 atoms): 2 s on 4 vCPUs (AMD EPYC).", "phonopy, phonon dispersion from given force constants (5 atoms): 2 s on 4 vCPUs (AMD EPYC).", "Together these used 6.4 vCPU-hours."]}}